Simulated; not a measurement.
{"formula": "SnNb3S6", "space_group": "P6_3/mcm", "property": "Seebeck coefficient against doping and temperature", "of": {"carriers": "electrons"}, "method": {"name": "Boltzmann equation at a constant relaxation time, on r²SCAN's bands with spin–orbit coupling", "program": "The DFT code and BoltzTraP2 26.3.1", "known_error": "In our tests on six undoped semimetals at 300 K, it had the wrong sign in four, and missed the measured coefficients by 9 to 177 μV/K. In later tests with the DFT code on ScAs and WSi₂, whose bands overlap by over 1 eV, it had the right signs, and missed their small coefficients by up to 7 μV/K. Our only test on a doped crystal whose bands overlap by over 0.1 eV in r²SCAN was Cu₃SbSe₄, which is really a semiconductor, and there it missed measured coefficients by up to 340 μV/K. Our checks add no k-points between the lines that a note describes, so a value can occasionally be off by several times what they show, above all where many bands cross near an edge, as in a supercell."}, "notes": ["Each mass is that of one parabolic band with as many electrons and the same conductivity or Seebeck coefficient. Those are of the electrons alone, and count the undoped crystal's own among them. The Seebeck mass is null where no such band was found.", "While one sign of carrier conducts, the coefficient depends on how the relaxation time changes with energy, and not on its length. The second set of values has scattering in proportion to the density of states, which in doped crystals missed measurements by more, nearly always falling short, and sometimes had the wrong sign. Among undoped semimetals it had the measured sign in CoSi, NbP, NbAs, TaAs and ScAs, but on r²SCAN's bands not in Fe₂VAl.", "Doping only moves the Fermi level in the static crystal's bands, which is crude at 10²¹ per cm³. Phonon drag and polarons are left out, and whether the crystal can be so doped or so heated isn't calculated."], "caution": "Some of these results are doubtful; see the notes after them.", "values": {"net_doping_per_cm3": [1e+18, 1e+19, 1e+20, 1e+21], "seebeck_coefficient_microvolt_per_K": {"300 K": [14, 14, 14, 18], "600 K": [28, 28, 28, 34], "900 K": [40, 40, 40, 47]}, "seebeck_coefficient_with_scattering_by_density_of_states_microvolt_per_K": {"300 K": [0, 0, 1, 2], "600 K": [-2, -2, -2, -3], "900 K": [-8, -8, -8, -9]}, "seebeck_coefficient_by_axis_microvolt_per_K": {"a": {"300 K": [13, 13, 14, 18], "600 K": [26, 26, 26, 33], "900 K": [36, 36, 37, 45]}, "c": {"300 K": [64, 64, 61, 35], "600 K": [122, 121, 121, 107], "900 K": [163, 163, 164, 164]}}, "conductivity_over_relaxation_time_1e18_per_ohm_m_s": {"300 K": [100, 100, 100, 85], "600 K": [99, 99, 98, 83], "900 K": [96, 96, 95, 81]}, "conductivity_over_relaxation_time_by_axis_1e18_per_ohm_m_s": {"a": {"300 K": [150, 150, 150, 130], "600 K": [150, 150, 140, 120], "900 K": [140, 140, 140, 120]}, "c": {"300 K": [4.7, 4.7, 4.4, 3.0], "600 K": [6.0, 6.0, 5.7, 3.4], "900 K": [7.4, 7.4, 7.0, 4.3]}}, "undoped_seebeck_coefficient_microvolt_per_K": {"300 K": 14, "600 K": 28, "900 K": 40}, "undoped_seebeck_coefficient_with_scattering_by_density_of_states_microvolt_per_K": {"300 K": 0, "600 K": -2, "900 K": -8}, "undoped_seebeck_coefficient_by_axis_microvolt_per_K": {"a": {"300 K": 13, "600 K": 26, "900 K": 36}, "c": {"300 K": 64, "600 K": 122, "900 K": 163}}, "undoped_conductivity_over_relaxation_time_1e18_per_ohm_m_s": {"300 K": 100, "600 K": 99, "900 K": 96}, "undoped_conductivity_over_relaxation_time_by_axis_1e18_per_ohm_m_s": {"a": {"300 K": 150, "600 K": 150, "900 K": 140}, "c": {"300 K": 4.7, "600 K": 6.0, "900 K": 7.4}}, "undoped_carriers_of_each_sign_per_cm3": {"300 K": 2.9e+21, "600 K": 2.9e+21, "900 K": 2.9e+21}, "fermi_level_above_the_conduction_band_bottom_eV": {"300 K": [0.63, 0.63, 0.64, 0.71], "600 K": [0.64, 0.64, 0.64, 0.72], "900 K": [0.65, 0.65, 0.66, 0.73]}, "conductivity_mass_in_electron_masses": {"300 K": [2.7, 2.7, 2.7, 3.1], "600 K": [2.7, 2.7, 2.8, 3.2], "900 K": [2.8, 2.8, 2.9, 3.3]}, "seebeck_mass_in_electron_masses": {"300 K": [null, null, null, null], "600 K": [null, null, null, null], "900 K": [null, null, null, null]}, "overlap_of_these_bands_eV": 1.5}, "structure": {"cell": {"a": 5.827, "c": 14.479}, "sites": [["Sn", "2b", 0, 0, 0], ["Nb", "2a", 0, 0, 0.25], ["Nb", "4c", "1/3", "2/3", 0.25], ["S", "12k", 0.3347, 0, 0.1428]], "relaxed_in": "r²SCAN", "starting_structure": "a calculated one from the Materials Project"}, "ground_state": {"method": "r²SCAN", "program": "dft", "energy_above_hull_meV_per_atom": 0, "magnetic_order": "none"}, "notes_on_the_results": {"notes": ["The undoped crystal's own electrons and holes change the coefficient by 10 μV/K or more up to 10²¹ per cm³ at 300 K, up to 10²¹ at 600 K and up to 10²¹ at 900 K, and the second set's often at heavier doping and lower temperature too. Those values, of which some even have their sign reversed, hang on the overlap, and on giving electrons and holes the same relaxation time. r²SCAN can close a real gap. HSE06 gives these bands no gap.", "The bands have an overlap of 1.50 eV, against an overlap of 1.50 eV without spin–orbit coupling. A narrow gap or an overlap can change much with the method, and these results with it.", "The sums count the calculated bands' states within 1.2 eV of the band edges, with BoltzTraP2's limit on the Fermi function's argument (fd._FD_XMAX) set to 60. For the second set, our script finds the mean squared velocity at each energy in bins of 0.005 meV, on up to eight randomly shifted k-meshes.", "BoltzTraP2 interpolated the bands from 919 k-points that symmetry leaves distinct, and misses further points in and around the overlap by about 1 meV. The crystal's lattice planes lie up to 14.5 Å apart, so each k-point near a band edge was put on a line of 12 across the zone, at right angles to those planes. As a check, the sums were repeated with lines of half as many, and with a Fourier series that is smoother from one line to the next, and on a coarser mesh of the interpolated bands, each time with other random shifts. That changes the given tables of Seebeck coefficients and conductivities by 3% or less, with a coefficient's size taken as at least 86 μV/K and at most 500.", "If the real crystal has a gap, even HSE06 may leave it too narrow or closed, since the structure was relaxed without one, which can move the bonds that set it.", "The undoped values hang on the overlap, and the coefficient above all on the assumption that electrons and holes have the same relaxation time. At 600 and 900 K the two sets disagree even in its sign, so the bands alone don't settle it.", "The values without an axis are for grains of all orientations side by side. It can conduct under 5% as well along c as it does at best, so the coefficient there is of little use, and a few carriers of the other sign can set it.", "No doping that was calculated gives the coefficient the carriers' own sign, so they have no power factor."]}, "run_times": {"this_property": ["r²SCAN+SOC single point with band energies, 5 runs (20 atoms, 147 k-points): from 20 s (bands at 16 k-points) to 94 s (bands at 121 k-points) on 16 vCPUs, summing to 5.3 min.", "r²SCAN+SOC single point with band energies, 3 runs (20 atoms, 147 k-points): from 5.3 min to 8.1 min (both of those: bands at 177 k-points) on 16 vCPUs (Intel Xeon), summing to 19 min.", "BoltzTraP2, band interpolation and Boltzmann transport, 4 runs (20 atoms, 16 bands): from 19 s to 56 s (both of those: 919 irreducible k-points) on 4 vCPUs (AMD EPYC), summing to 2.6 min.", "Together these used 6.6 vCPU-hours."]}}